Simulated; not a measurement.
{"formula": "Sr2Zn3In", "space_group": "Cm", "property": "relaxed structure and formation energy", "method": {"name": "r²SCAN", "program": "dft", "known_error": "On alloys and other crystals with few anions or none in our tests, it missed measured formation enthalpies by 0.05 eV per atom and volumes by 1.5% on average. Its competing phases and elements may have used any of our builds. Put on one zero, their energies agreed within 0.13 meV per atom in nine of ten, but about one magnetic run in fifty ended in another state."}, "notes": ["A learned potential took the relaxation's first steps, and DFT finished it. No distortion of lower symmetry was looked for, except any that an order of spins or orbitals brings, so the crystal may be unstable against one.", "The hull is built from a list of measured and predicted phases of these elements, in the same method. Most of those were relaxed by a learned potential and then loosely by DFT, which in a few left the potential's cell as it was.", "The states at the Fermi level are averaged over about 0.1 eV.", "A label such as Sr1 counts that element's sites, in the structure's order.", "The formation energy is relative to fcc Sr (ferromagnetic in r²SCAN, unlike the real metal; the moments lower that metal by about 8 meV per Sr atom), hcp Zn and tetragonal In.", "Our list of phases has no other structure of this formula, so none was compared."], "values": {"formation_energy_eV_per_atom": -0.341, "energy_above_hull_meV_per_atom": 16, "cohesive_energy_eV_per_atom": 2.07, "band_gap_eV": 0.0, "states_at_fermi_level_per_eV_per_atom": 0.45, "unenhanced_sommerfeld_coefficient_mJ_per_K2_per_mol_of_atoms": 1.07, "density_g_per_cm3": 5.33, "volume_Å3_per_atom": 25.26, "magnetic_order": "none", "dimensions_of_bonding": 3, "is_polar": true, "nearest_neighbours_Å": {"Zn–Zn": 2.71, "Zn–In": 2.79, "Sr–Zn": 3.26}, "neighbours": {"Sr1": "9 Zn at 3.26 to 3.58 Å, 3 In (2 at 3.30 and 1 at 3.41 Å) and 4 Sr (1 at 3.97, 1 at 4.06 and 2 at 4.10 Å)", "Sr2": "9 Zn at 3.27 to 3.56 Å, 3 In (1 at 3.37 and 2 at 3.54 Å) and 4 Sr (1 at 3.97, 1 at 4.06 and 2 at 4.10 Å)", "Zn1": "3 Zn (2 at 2.71 and 1 at 3.19 Å), 1 In at 2.85 Å and 6 Sr at 3.33 to 3.53 Å", "Zn2": "2 Zn at 2.73 and 3.19 Å, 2 In at 2.79 Å and 6 Sr at 3.27 to 3.58 Å", "Zn3": "3 Zn (2 at 2.71 and 1 at 2.73 Å), 1 In at 3.01 Å and 6 Sr at 3.26 to 3.56 Å", "In": "4 Zn (2 at 2.79, 1 at 2.85 and 1 at 3.01 Å) and 6 Sr at 3.30 to 3.54 Å"}, "lowest_mixture_of_other_formulas": [{"formula": "SrIn", "space_group": "Fdd2", "share_of_atoms": 0.333, "formation_energy_eV_per_atom": -0.564, "structure_is_from": "the Materials Project"}, {"formula": "SrZn5", "space_group": "Pnma", "share_of_atoms": 0.333, "formation_energy_eV_per_atom": -0.26, "structure_is_from": "the Materials Project"}, {"formula": "SrZn2", "space_group": "Imma", "share_of_atoms": 0.333, "formation_energy_eV_per_atom": -0.246, "structure_is_from": "the Materials Project"}], "energy_above_that_mixture_meV_per_atom": 16}, "structure": {"cell": {"a": 11.183, "b": 4.752, "c": 7.905, "beta": 133.81}, "sites": [["Sr", "2a", 0, 0, 0], ["Sr", "2a", 0.0867, 0, 0.5908], ["Zn", "2a", 0.3707, 0, 0.1767], ["Zn", "2a", 0.3897, 0, 0.5987], ["Zn", "2a", 0.7097, 0, 0.0221], ["In", "2a", 0.7084, 0, 0.4021]], "relaxed_in": "r²SCAN", "before_relaxation": {"source": "a calculated one from the Alexandria database", "space_group": "Cm", "cell": {"a": 11.252, "b": 4.802, "c": 7.92, "beta": 133.38}, "sites": [["Sr", "2a", 0, 0, 0], ["Sr", "2a", 0.0899, 0, 0.5937], ["Zn", "2a", 0.3719, 0, 0.1811], ["Zn", "2a", 0.3915, 0, 0.5977], ["Zn", "2a", 0.7104, 0, 0.0216], ["In", "2a", 0.7095, 0, 0.403]]}}, "notes_on_the_results": {"notes": ["No lower state came from starting with parallel or opposed spins."]}, "run_times": {"relaxation_and_ground_state": ["The learned potential PET-MAD, first guess at the structure, which DFT may not use (6 atoms): 12 s on 4 vCPUs (Intel Xeon).", "r²SCAN single point, 10 runs: from 16 s to 67 s (both of those: 6 atoms, 240 k-points, spin-polarised, light settings) on 4 vCPUs, summing to 4.9 min.", "r²SCAN single point (6 atoms, 240 k-points, light settings): 4 s on 16 vCPUs (AMD EPYC).", "r²SCAN relaxation (6 atoms, 256 k-points, 6 steps): 9 s on 16 vCPUs (AMD EPYC).", "r²SCAN single point with band energies (6 atoms, 320 k-points, bands at 403 k-points): 27 s on 4 vCPUs (AMD EPYC 9R45).", "Together these used 26 vCPU-minutes."]}}